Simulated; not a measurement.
{"formula": "La2RhPd3Sn2", "space_group": "P3m1", "property": "Bader charges", "method": {"name": "r²SCAN, with Bader's analysis of the density", "program": "our DFT code", "known_error": "In our tests on over 100 crystals, our DFT code's and VASP's mean charges of an element differed by 0.01 e in the median, and by about 0.3 e at most, in perchlorates, where our DFT code's match a calculation with all the electrons."}, "notes": ["A Bader charge is not an oxidation state: in a salt it's usually smaller, and in an alloy it also counts how the atoms share the space.", "Our own script averages the atoms' charges, and gives any maximum of the density on a bond between two like atoms of a non-metal or metalloid to those atoms.", "Electrons between the atoms, as in an electride, count as an atom's unless the density has a maximum there.", "The values leave out spin–orbit coupling."], "structure": {"cell": {"a": 4.618, "c": 9.493}, "sites": [["La", "1a", 0, 0, 0], ["La", "1b", "1/3", "2/3", 0.4908], ["Rh", "1a", 0, 0, 0.3119], ["Pd", "1a", 0, 0, 0.6758], ["Pd", "1b", "1/3", "2/3", 0.1701], ["Pd", "1b", "1/3", "2/3", 0.8219], ["Sn", "1c", "2/3", "1/3", 0.2566], ["Sn", "1c", "2/3", "1/3", 0.749]], "relaxed_in": "r²SCAN", "starting_structure": "a calculated one from the Open Quantum Materials Database"}, "values": {"mean_charges_e": {"La": 1.56, "Rh": -0.95, "Pd": -0.81, "Sn": 0.12}, "mean_basin_volumes_Å3": {"La": 21.5, "Rh": 21.8, "Pd": 21.5, "Sn": 23.1}}, "ground_state": {"method": "r²SCAN", "program": "our DFT code", "energy_above_hull_meV_per_atom": 37, "magnetic_order": "none"}, "run_times": {"this_property": ["Our DFT code, r²SCAN single point with Bader charges (8 atoms, 576 k-points): 42 s on 4 vCPUs (AMD EPYC)."]}}